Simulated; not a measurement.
{"formula": "Cu3MoO5(SO4)", "space_group": "Pnma", "property": "relaxed structure and formation energy", "method": {"name": "r²SCAN", "program": "dft", "known_error": "On oxides and halides in our tests, it missed measured formation enthalpies by 0.07 eV per atom and volumes by 1% on average. Its competing phases and elements may have used any of our builds. Put on one zero, their energies agreed within 0.13 meV per atom in nine of ten, but about one magnetic run in fifty ended in another state."}, "notes": ["The hull is built from a list of measured and predicted phases of these elements, in the same method. Most of those were relaxed by a learned potential and then loosely by DFT, which in a few left the potential's cell as it was.", "In our tests the cohesive energies of 22 transition metals missed by 0.4 eV per atom on average, and a compound carries its elements' errors in proportion.", "A label such as Cu1 counts that element's sites, in the structure's order.", "Our list of phases has no other structure of this formula, so none was compared.", "The relaxed crystal is itself among the listed phases, one from the Materials Project.", "r²SCAN can choose the wrong magnetic order, or give one to a crystal that really has none."], "caution": "Some of these results are doubtful; see the notes after them.", "values": {"formation_energy_eV_per_atom": -1.341, "energy_above_hull_meV_per_atom": 0, "cohesive_energy_eV_per_atom": 4.61, "band_gap_eV": 1.05, "gap_is_direct": false, "least_direct_gap_eV": 1.13, "density_g_per_cm3": 4.52, "volume_Å3_per_atom": 12.14, "magnetic_order": "antiferromagnetic", "kind_of_order_is_decided_in_this_method": true, "net_moment_μB_per_formula_unit": 0.0, "dimensions_of_bonding": 3, "is_polar": false, "nearest_neighbours_Å": {"S–O": 1.47, "Mo–O": 1.74, "Cu–O": 1.9}, "neighbours": {"Cu1": "6 O (2 at 1.91, 2 at 2.03 and 2 at 2.45 Å) [CuO₆ octahedron, uneven bonds, angles 75 to 105°]", "Cu2": "5 O (4 at 1.92 to 1.95 and 1 at 2.62 Å) [CuO₄ square; 1 more O at 3.12 Å]", "Cu3": "6 O at 1.90 to 2.29 Å [CuO₆ octahedron, uneven bonds, angles 76 to 103°]", "Mo": "4 O (1 at 1.74, 1 at 1.76 and 2 at 1.79 Å) [MoO₄ tetrahedron]", "S": "4 O (1 at 1.47 and 3 at 1.48 Å)", "O1 and O3": "1 Mo at 1.74 to 1.76 Å and 1 Cu at 1.90 to 1.99 Å (Mo–O–Cu 137 to 173°)", "O2": "4 Cu (2 at 1.91, 1 at 1.92 and 1 at 1.96 Å)", "O4": "1 S at 1.47 Å and 1 Cu at 1.95 Å (S–O–Cu 143°)", "O5": "1 S at 1.48 Å and 2 Cu at 2.08 and 2.62 Å", "O6": "1 Mo at 1.79 Å and 2 Cu at 1.94 and 2.45 Å", "O7": "1 S at 1.48 Å and 2 Cu at 2.03 and 2.29 Å"}, "shortest_distances_of_other_pairs_Å": {"Cu–Cu": 3.04, "Cu–Mo": 3.47, "Mo–Mo": 3.97}, "lowest_mixture_of_other_formulas": [{"formula": "CuMoO4", "space_group": "P-1", "share_of_atoms": 0.429, "formation_energy_eV_per_atom": -1.65, "structure_is_from": "the Materials Project"}, {"formula": "CuSO4", "space_group": "Pnma", "share_of_atoms": 0.429, "formation_energy_eV_per_atom": -1.219, "structure_is_from": "the Materials Project"}, {"formula": "CuO", "space_group": "C2/c", "share_of_atoms": 0.143, "formation_energy_eV_per_atom": -0.771, "structure_is_from": "the Materials Project"}], "energy_above_that_mixture_meV_per_atom": -1}, "structure": {"cell": {"a": 7.428, "b": 6.835, "c": 13.394}, "sites": [["Cu", "4a", 0, 0, 0], ["Cu", "4c", 0.155, 0.25, 0.167], ["Cu", "4c", 0.3307, 0.25, 0.9516], ["Mo", "4c", 0.2427, 0.25, 0.6974], ["S", "4c", 0.1741, 0.25, 0.4092], ["O", "4c", 0.037, 0.25, 0.6324], ["O", "4c", 0.1046, 0.25, 0.0265], ["O", "4c", 0.1928, 0.25, 0.8246], ["O", "4c", 0.2378, 0.25, 0.3051], ["O", "4c", 0.4753, 0.25, 0.0848], ["O", "8d", 0.1353, 0.5329, 0.1659], ["O", "8d", 0.2451, 0.0744, 0.4612]], "relaxed_in": "r²SCAN", "before_relaxation": {"source": "a calculated one from the Materials Project", "space_group": "Pnma", "cell": {"a": 7.544, "b": 6.88, "c": 13.726}, "sites": [["Cu", "4a", 0, 0, 0], ["Cu", "4c", 0.1566, 0.25, 0.159], ["Cu", "4c", 0.3263, 0.25, 0.9464], ["Mo", "4c", 0.2475, 0.25, 0.6853], ["S", "4c", 0.1677, 0.25, 0.3998], ["O", "4c", 0.0391, 0.25, 0.6247], ["O", "4c", 0.1038, 0.25, 0.0182], ["O", "4c", 0.2012, 0.25, 0.8112], ["O", "4c", 0.2256, 0.25, 0.2965], ["O", "4c", 0.4719, 0.25, 0.0905], ["O", "8d", 0.1296, 0.5308, 0.1515], ["O", "8d", 0.2426, 0.0741, 0.4497]]}}, "notes_on_the_results": {"notes": ["DFT reaches this structure both by itself and after a learned potential has taken the relaxation's first steps. No distortion of lower symmetry was looked for, except any that an order of spins or orbitals brings, so the crystal may be unstable against one.", "Through its 6 O, Cu1 shares edges with 4 Cu, and corners with 2 Cu (Cu–O–Cu 127°), 2 Mo and 2 S. Through its 5 O, Cu2 shares edges with 3 Cu, and corners with 2 Mo and 2 S. Through its 6 O, Cu3 shares edges with 3 Cu, and corners with 2 Mo and 3 S. Through its 4 O, Mo shares corners with 6 Cu. Through its 4 O, S shares corners with 7 Cu.", "The formation energy is relative to fcc Cu, bcc Mo, orthorhombic S₈ and O₂ molecules.", "In its magnetic order, a distortion shifts atoms by up to 0.01 Å, which is averaged out in the structure that is given.", "The band gap is indirect, from the zone-boundary point k = (0, 0.5, 0.5) to the zone-boundary point k = (0.5, 0, 0). The least direct gap lies at the zone-boundary point k = (0, 0.5, 0.5). Here k is in the reciprocal axes of the conventional cell.", "Without a U, the gap in r²SCAN of a compound with moments on an open d shell can be several times too narrow."]}, "run_times": {"relaxation_and_ground_state": ["The learned potential PET-MAD, first guess at the structure, which DFT may not use (56 atoms): 25 s on 4 vCPUs (AMD EPYC).", "r²SCAN single point, 69 runs: from 13 s (56 atoms, 36 k-points, light settings) to 3.7 min (56 atoms, 60 k-points, spin-polarised) on 16 vCPUs, summing to 75 min.", "r²SCAN relaxation, 4 runs (56 atoms, spin-polarised): from 48 s (18 k-points, 5 steps) to 86 s (18 k-points, 8 steps) on 16 vCPUs, summing to 4.7 min.", "r²SCAN single point with band energies, 3 runs (56 atoms, 72 k-points, spin-polarised): from 3.3 min (bands at 8 k-points) to 5.3 min (bands at 48 k-points) on 16 vCPUs (Intel Xeon), summing to 14 min.", "Together these used 25 vCPU-hours."]}}